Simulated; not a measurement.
{"series": "Ions by the loss of X from GaEt2X, in the gas", "what_changes": "the ligand X", "about": "These values are gathered from the members' own records, and the series may have further members that aren't given here. A pair of members is compared in the methods that have both. The methods disagree on it if two put it in opposite orders, each by more than any stated margin, and it's otherwise too close to tell if one is within that margin. Signs are counted likewise. A percentage is null where the mean size is within the margin. Agreement between methods doesn't show that they're right.", "quantities": [{"quantity": "the threshold at 0 K of dissociative attachment, with the electron on what is lost, in eV", "methods_and_checks": ["A threshold is the least energy that an electron has to bring for the parts at rest, with no barrier or resonance calculated, and a negative one means that the step gives out energy. Single points in PySCF, in a triple-zeta basis with diffuse functions (quadruple zeta for CCSD(T)), on ωB97X-D3(BJ) structures, with a shared spin–orbit shift and, unless the value is vertical, zero-point energy. A member may never have been made. Each ion has the lowest form that any start reached. Other isomers weren't searched for, and may lie lower. Thresholds of attachment aren't checked against measurements."], "members": [{"member": "e⁻ + GaHEt2 → GaEt2 + H⁻ (X = H)", "ωB97M-V": 2.64, "PBE0-D3(BJ)": 2.67, "r²SCAN-D4": 2.61, "B2GP-PLYP-D3(BJ)": 2.81, "CCSD(T)": 2.71}, {"member": "e⁻ + GaEt3 → GaEt2 + C2H5⁻ (X = Et)", "ωB97M-V": 3.24, "PBE0-D3(BJ)": 3.24, "r²SCAN-D4": 3.15, "B2GP-PLYP-D3(BJ)": 3.3, "CCSD(T)": 3.28}, {"member": "e⁻ + GaEt2Cl → GaEt2 + Cl⁻ (X = Cl)", "ωB97M-V": 1.15, "PBE0-D3(BJ)": 1.14, "r²SCAN-D4": 1.12, "B2GP-PLYP-D3(BJ)": 1.2, "CCSD(T)": 1.22}], "agreement": {"margin": 0.05, "all methods": {"on_each_member's_sign": {"agree": 3, "disagree": 0}, "on_each_pair's_order": {"agree": 3, "disagree": 0}}, "PBE0-D3(BJ) against ωB97M-V": {"on_each_member's_sign": {"agree": 3, "disagree": 0}, "on_each_pair's_order": {"agree": 3, "disagree": 0}, "mean_difference": 0.00667, "mean_absolute_difference_as_percent_of_the_mean_size": 0.6, "mean_absolute_difference_in_changes_between_members_as_percent_of_their_mean_size": 1.9}, "r²SCAN-D4 against ωB97M-V": {"on_each_member's_sign": {"agree": 3, "disagree": 0}, "on_each_pair's_order": {"agree": 3, "disagree": 0}, "mean_difference": -0.05, "mean_absolute_difference_as_percent_of_the_mean_size": 2.1, "mean_absolute_difference_in_changes_between_members_as_percent_of_their_mean_size": 2.9}, "B2GP-PLYP-D3(BJ) against ωB97M-V": {"on_each_member's_sign": {"agree": 3, "disagree": 0}, "on_each_pair's_order": {"agree": 3, "disagree": 0}, "mean_difference": 0.0933, "mean_absolute_difference_as_percent_of_the_mean_size": 4.0, "mean_absolute_difference_in_changes_between_members_as_percent_of_their_mean_size": 5.7}, "CCSD(T) against ωB97M-V": {"on_each_member's_sign": {"agree": 3, "disagree": 0}, "on_each_pair's_order": {"agree": 3, "disagree": 0}, "mean_difference": 0.06, "mean_absolute_difference_as_percent_of_the_mean_size": 2.6, "mean_absolute_difference_in_changes_between_members_as_percent_of_their_mean_size": 1.4}}}, {"quantity": "the threshold at 0 K of dissociative ionisation, in eV", "methods_and_checks": ["A threshold is the least energy that an electron has to bring for the parts at rest, with no barrier or resonance calculated, and a negative one means that the step gives out energy. Single points in PySCF, in a triple-zeta basis with diffuse functions (quadruple zeta for CCSD(T)), on ωB97X-D3(BJ) structures, with a shared spin–orbit shift and, unless the value is vertical, zero-point energy. A member may never have been made. Each ion has the lowest form that any start reached. Other isomers weren't searched for, and may lie lower. The check that follows covers only the members that are marked as within it. On 16 measured thresholds of dissociative ionisation (of halomethanes, three hydrides and three carbonyls), ωB97M-V is off by a mean of 0.25 eV (2.1%), which passes the limit of 3% that was set beforehand, as do its trends."], "members": [{"member": "e⁻ + GaHEt2 → GaEt2⁺ + H + 2 e⁻ (X = H)", "ωB97M-V": 9.16, "PBE0-D3(BJ)": 9.01, "r²SCAN-D4": 9.14, "B2GP-PLYP-D3(BJ)": 9.05, "CCSD(T)": 9.25}, {"member": "e⁻ + GaEt3 → GaEt2⁺ + C2H5 + 2 e⁻ (X = Et)", "ωB97M-V": 8.75, "PBE0-D3(BJ)": 8.61, "r²SCAN-D4": 8.56, "B2GP-PLYP-D3(BJ)": 8.68, "CCSD(T)": 8.88}, {"member": "e⁻ + GaEt2Cl → GaEt2⁺ + Cl + 2 e⁻ (X = Cl)", "ωB97M-V": 10.49, "PBE0-D3(BJ)": 10.42, "r²SCAN-D4": 10.54, "B2GP-PLYP-D3(BJ)": 10.43, "CCSD(T)": 10.56}], "agreement": {"margin": 0.05, "all methods": {"on_each_member's_sign": {"agree": 3, "disagree": 0}, "on_each_pair's_order": {"agree": 3, "disagree": 0}}, "PBE0-D3(BJ) against ωB97M-V": {"on_each_member's_sign": {"agree": 3, "disagree": 0}, "on_each_pair's_order": {"agree": 3, "disagree": 0}, "mean_difference": -0.12, "mean_absolute_difference_as_percent_of_the_mean_size": 1.3, "mean_absolute_difference_in_changes_between_members_as_percent_of_their_mean_size": 4.6}, "r²SCAN-D4 against ωB97M-V": {"on_each_member's_sign": {"agree": 3, "disagree": 0}, "on_each_pair's_order": {"agree": 3, "disagree": 0}, "mean_difference": -0.0533, "mean_absolute_difference_as_percent_of_the_mean_size": 0.9, "mean_absolute_difference_in_changes_between_members_as_percent_of_their_mean_size": 13.8}, "B2GP-PLYP-D3(BJ) against ωB97M-V": {"on_each_member's_sign": {"agree": 3, "disagree": 0}, "on_each_pair's_order": {"agree": 3, "disagree": 0}, "mean_difference": -0.08, "mean_absolute_difference_as_percent_of_the_mean_size": 0.8, "mean_absolute_difference_in_changes_between_members_as_percent_of_their_mean_size": 2.9}, "CCSD(T) against ωB97M-V": {"on_each_member's_sign": {"agree": 3, "disagree": 0}, "on_each_pair's_order": {"agree": 3, "disagree": 0}, "mean_difference": 0.0967, "mean_absolute_difference_as_percent_of_the_mean_size": 1.0, "mean_absolute_difference_in_changes_between_members_as_percent_of_their_mean_size": 3.4}}}, {"quantity": "the threshold at 0 K of dissociative attachment, with the electron on what remains, in eV", "methods_and_checks": ["A threshold is the least energy that an electron has to bring for the parts at rest, with no barrier or resonance calculated, and a negative one means that the step gives out energy. Single points in PySCF, in a triple-zeta basis with diffuse functions (quadruple zeta for CCSD(T)), on ωB97X-D3(BJ) structures, with a shared spin–orbit shift and, unless the value is vertical, zero-point energy. A member may never have been made. Each ion has the lowest form that any start reached. Other isomers weren't searched for, and may lie lower. Thresholds of attachment aren't checked against measurements."], "members": [{"member": "e⁻ + GaHEt2 → GaEt2⁻ + H (X = H)", "ωB97M-V": 2.35, "PBE0-D3(BJ)": 2.3, "r²SCAN-D4": 2.33, "B2GP-PLYP-D3(BJ)": 2.33, "CCSD(T)": 2.31}, {"member": "e⁻ + GaEt3 → GaEt2⁻ + C2H5 (X = Et)", "ωB97M-V": 1.94, "PBE0-D3(BJ)": 1.91, "r²SCAN-D4": 1.75, "B2GP-PLYP-D3(BJ)": 1.96, "CCSD(T)": 1.94}, {"member": "e⁻ + GaEt2Cl → GaEt2⁻ + Cl (X = Cl)", "ωB97M-V": 3.68, "PBE0-D3(BJ)": 3.72, "r²SCAN-D4": 3.73, "B2GP-PLYP-D3(BJ)": 3.71, "CCSD(T)": 3.62}], "agreement": {"margin": 0.05, "all methods": {"on_each_member's_sign": {"agree": 3, "disagree": 0}, "on_each_pair's_order": {"agree": 3, "disagree": 0}}, "PBE0-D3(BJ) against ωB97M-V": {"on_each_member's_sign": {"agree": 3, "disagree": 0}, "on_each_pair's_order": {"agree": 3, "disagree": 0}, "mean_difference": -0.0133, "mean_absolute_difference_as_percent_of_the_mean_size": 1.5, "mean_absolute_difference_in_changes_between_members_as_percent_of_their_mean_size": 5.2}, "r²SCAN-D4 against ωB97M-V": {"on_each_member's_sign": {"agree": 3, "disagree": 0}, "on_each_pair's_order": {"agree": 3, "disagree": 0}, "mean_difference": -0.0533, "mean_absolute_difference_as_percent_of_the_mean_size": 3.3, "mean_absolute_difference_in_changes_between_members_as_percent_of_their_mean_size": 13.8}, "B2GP-PLYP-D3(BJ) against ωB97M-V": {"on_each_member's_sign": {"agree": 3, "disagree": 0}, "on_each_pair's_order": {"agree": 3, "disagree": 0}, "mean_difference": 0.01, "mean_absolute_difference_as_percent_of_the_mean_size": 0.9, "mean_absolute_difference_in_changes_between_members_as_percent_of_their_mean_size": 2.9}, "CCSD(T) against ωB97M-V": {"on_each_member's_sign": {"agree": 3, "disagree": 0}, "on_each_pair's_order": {"agree": 3, "disagree": 0}, "mean_difference": -0.0333, "mean_absolute_difference_as_percent_of_the_mean_size": 1.3, "mean_absolute_difference_in_changes_between_members_as_percent_of_their_mean_size": 3.4}}}]}